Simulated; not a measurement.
{"formula": "BiCoRuO6", "space_group": "P312", "property": "magnetic moments under pressure", "method": {"name": "r²SCAN+U (U = 2.3 eV on Co), from cells of slightly less and more volume with the shape and atoms relaxed, at 0 K", "program": "dft", "known_error": "In our tests of r²SCAN on three strongly magnetic metals, the net moment's fall with pressure was within 12% of the measured one in two of them, but three times too small in YFe₂, and in 29 crystals whose d ln m/d ln V was 1 or more, another meta-GGA found no magnetic order in half, and typically differed by a factor of two in the rest."}, "notes": ["The values leave out spin–orbit coupling.", "The remaining notes are on the crystal's structure and ground state.", "The magnetic orders were compared without spin–orbit coupling, which is strong on Ru, and can change which is lowest.", "r²SCAN+U can choose the wrong magnetic order, or give one to a crystal that really has none."], "caution": "The crystal's structure or ground state is in some doubt; see the notes after the results.", "values": {"log_moment_slope_with_log_volume": -0.94, "hydrostatic_bulk_modulus_GPa": 123}, "structure": {"cell": {"a": 5.029, "c": 4.772}, "sites": [["Bi", "1a", 0, 0, 0], ["Co", "1d", "1/3", "2/3", 0.5], ["Ru", "1f", "2/3", "1/3", 0.5], ["O", "6l", 0.0054, 0.3737, 0.2796]], "relaxed_in": "r²SCAN+U (U = 2.3 eV on Co)", "starting_structure": "a calculated one from the Alexandria database"}, "ground_state": {"method": "r²SCAN+U", "program": "dft", "energy_above_hull_meV_per_atom": 9, "magnetic_order": "ferromagnetic"}, "notes_on_the_results": {"notes": ["With 2% less and more volume (steps of 0.02 in ln V), and the shape and atoms relaxed, in the same magnetic order, the pressure changes by +2.53 and −2.39 GPa, which is a bulk modulus of 123 GPa. Each 1% of volume changes a by 0.17% and c by 0.66%.", "The integral of the spin density's size, which is 0.27 μB per atom, changes by +2.02% when squeezed and by −1.74% when stretched, so d ln m/d ln V is −0.94. The net moment changes by +0.053 and −0.030 μB per formula unit.", "The remaining notes are on the crystal's structure and ground state.", "The crystal comes out as a metal with its U, which suits insulators: a U favours moments, and an order of charges or orbitals that would open a gap can be missed."]}, "run_times": {"this_property": ["r²SCAN+U relaxation in a fixed cell, 5 runs (9 atoms, 1,100 k-points, spin-polarised): from 19 s (2 steps) to 41 s (3 steps) on 16 vCPUs (AMD EPYC), summing to 2.7 min."]}}